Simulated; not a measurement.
{"formula": "Mn2Pd2PtCu2", "space_group": "C2/m", "property": "plasma frequency and Fermi velocity", "method": {"name": "r²SCAN", "program": "The DFT code and BoltzTraP2 26.3.1", "known_error": "In our tests on 28 metals, its plasma frequencies missed the measured ones by 13% in the median and were mostly too high, most of all in the magnets Fe and FeSn, at 1.7 and 2.6 times the measured."}, "notes": ["BoltzTraP2 interpolated the bands from 2220 irreducible k-points. The sums over the Fermi surface are at 300 K, without spin–orbit coupling. The plasma frequency is Drude's, unscreened. All electrons are taken to have one mean free path λ, which isn't calculated. Correlations that make electrons heavier are left out.", "These are the figures of the magnetic order that is given, and can change much with that order.", "The remaining notes are on the crystal's structure and ground state.", "r²SCAN can give a metal moments that are too large, or that the real one lacks, and can choose the wrong order."], "values": {"plasma_frequency_eV": 3.91, "rms_fermi_velocity_1e5_m_per_s": 4.39, "resistivity_times_mean_free_path_1e-16_ohm_m2": 15.6, "lowest_plasma_frequency_eV": 2.9, "highest_plasma_frequency_eV": 4.93, "resistivity_times_mean_free_path_along_best_axis_1e-16_ohm_m2": 10.6, "resistivity_times_mean_free_path_along_worst_axis_1e-16_ohm_m2": 31.0}, "structure": {"cell": {"a": 8.291, "b": 3.92, "c": 6.09, "beta": 99.4}, "sites": [["Mn", "4i", 0.2921, 0, 0.8464], ["Pd", "4i", 0.4161, 0, 0.2897], ["Pt", "2a", 0, 0, 0], ["Cu", "4i", 0.1366, 0, 0.4318]], "relaxed_in": "r²SCAN", "starting_structure": "a calculated one from the Alexandria database"}, "ground_state": {"method": "r²SCAN", "program": "dft", "energy_above_hull_meV_per_atom": 66, "magnetic_order": "antiferromagnetic"}, "notes_on_the_results": {"notes": ["The plasma frequency is 4.93 eV at 4° from the normal to the ab plane, 3.62 along b and 2.90 at 4° from a, with a root mean square of 3.91. On their own k-mesh, these sums have 0.42 states per eV and atom at the Fermi level.", "The resistivity times λ is 10.6 × 10⁻¹⁶ Ω m² along c, 15.4 along b and 31.0 normal to the bc plane, with a harmonic mean of 15.6."]}, "run_times": {"this_property": ["r²SCAN single point with band energies, 15 runs (14 atoms, 480 k-points, spin-polarised): from 55 s (bands at 317 k-points) to 1.7 min (bands at 320 k-points) on 16 vCPUs (AMD EPYC), summing to 18 min.", "BoltzTraP2, band interpolation and Boltzmann transport, 4 runs (14 atoms, 10 bands): from 6 s (119 irreducible k-points) to 29 s (2,220 irreducible k-points) on 4 vCPUs (AMD EPYC), summing to 50 s.", "Together these used 4.9 vCPU-hours."]}}